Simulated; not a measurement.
{"formula": "ThSe2Br2", "space_group": "C2/m", "property": "one free layer's structure and bands, and the energy to peel it off the crystal", "method": {"name": "r²SCAN+rVV10, with HSE06 for the gap that is marked so", "program": "dft", "known_error": "In our tests its exfoliation energies lay within the wide scatter of measurements for three crystals and 35% under the one measurement for a fourth, the gaps of 11 monolayers were on average a fifth narrower than tunnelling spectra give on a substrate (which itself narrows them), and the ionisation energies of three dichalcogenides were within 0.15 eV of the usual values on a substrate, so that with the narrow gaps their affinities came out 0.4 to 0.6 eV too large, while wide-gap BN's ionisation energy was 1.5 eV too small. Those tests were all without HSE06."}, "notes": ["Here k is in the reciprocal vectors of the layer's cell.", "The layer's other figures leave out spin–orbit coupling.", "The shortest contact between the crystal's layers is Se–Se.", "The layer was relaxed with about 14 Å of vacuum between its images, keeping its symmetry, and wasn't tested for distortions or unstable vibrations. Its cell is converged to about 0.3% by its stress, with any steps made between relaxations in fixed cells.", "The space group and the ground state are the bulk crystal's, as are the sizes of the errors in the later notes, though their warnings about the method hold for the layer too.", "The remaining notes are on the crystal's structure and ground state.", "The gap in r²SCAN+rVV10 is typically 20 to 30% too narrow, by our tests."], "caution": "Some of these results are doubtful; see the notes after them.", "structure": {"free_layer": {"layer_group_in_its_standard_setting": "c2/m11", "cell": {"a": 7.216, "b": 7.639, "gamma": 118.18}, "columns": ["element", "x", "y", "height_Å"], "atoms": [["Th", 0.1456, 0.2913, 0.0], ["Th", 0.8544, 0.7087, 0.0], ["Se", 0.0287, 0.0, -2.23], ["Se", 0.2885, 0.0, -0.798], ["Se", 0.7115, 0.0, 0.798], ["Se", 0.9713, 0.0, 2.23], ["Br", 0.4763, 0.5839, -1.733], ["Br", 0.8924, 0.4161, -1.733], ["Br", 0.1076, 0.5839, 1.733], ["Br", 0.5237, 0.4161, 1.733]], "relaxed_in": "r²SCAN+rVV10"}, "bulk_crystal": {"cell": {"a": 7.148, "b": 13.577, "c": 7.114, "beta": 110.79}, "sites": [["Th", "4g", 0, 0.1444, 0], ["Se", "4i", 0.138, 0, 0.3371], ["Se", "4i", 0.3347, 0, 0.1311], ["Br", "8j", 0.2678, 0.2939, 0.2545]], "relaxed_in": "r²SCAN+rVV10", "starting_structure": "a calculated one from the Alexandria database"}}, "values": {"exfoliation_energy_meV_per_Å2": 13.0, "exfoliation_energy_meV_per_atom": 63, "layer_band_gap_eV": 2.31, "layer_gap_is_direct": null, "layer_least_direct_gap_eV": 2.32, "layer_least_direct_gap_at": "a point near k = (0.53, −0.27)", "layer_band_gap_hse06_eV": 2.95, "layer_band_gap_with_spin_orbit_eV": 2.29, "layer_ionisation_energy_eV": 6.21, "layer_electron_affinity_eV": 3.9, "layer_magnetic_order": "none", "layer_thickness_between_outermost_nuclei_Å": 4.46, "layer_strain_when_freed_percent": {"least": -0.8, "greatest": 1.0}, "layer_spacing_in_the_crystal_Å": 6.65, "shortest_contact_between_layers_Å": 3.54}, "ground_state": {"method": "r²SCAN+rVV10", "program": "dft", "energy_above_hull_meV_per_atom": 14, "magnetic_order": "none"}, "notes_on_the_results": {"notes": ["The layer's gap comes out indirect, with its valence top at k = (0.5, 0) and its conduction bottom at a point near k = (0.55, −0.27), but by under 0.1 eV, too little for the method to settle.", "In HSE06, by the DFT code, at the same positions and without spin–orbit coupling, the layer's gap is 2.95 eV, direct or nearly so. The crystal's gap in HSE06 is 2.29 eV.", "In the DFT code's r²SCAN+rVV10, the layer's gap is 2.29 eV with spin–orbit coupling and 2.31 eV without.", "The remaining notes are on the crystal's structure and ground state.", "The crystal's relaxation moved far from the starting structure."]}, "run_times": {"this_property": ["r²SCAN+rVV10 single point, 8 runs (10 atoms): from 7 s to 20 s (both of those: 4×4×4 k-mesh) on 4 vCPUs, summing to 2.1 min.", "r²SCAN+rVV10 single point, 4 runs (10 atoms, 4×4×4 k-mesh): 4 to 8 s each on 16 vCPUs, summing to 25 s.", "r²SCAN+rVV10 relaxation in a fixed cell, 4 runs (10 atoms, 16 k-points, cell with vacuum): from 8 s to 11 s (both of those: 5 steps) on 16 vCPUs (AMD EPYC), summing to 37 s.", "r²SCAN+rVV10 single point with band energies, 4 runs (10 atoms, cell with vacuum): from 9 s (12 k-points, bands at 61 k-points) to 66 s (16 k-points, bands at 44 k-points) on 16 vCPUs, summing to 1.7 min.", "HSE06 single point with band energies (10 atoms, 12 k-points, bands at 4 k-points, cell with vacuum): 28 s on 32 vCPUs (Intel Xeon).", "HSE06 single point with band energies (10 atoms, 36 k-points, bands at 3 k-points): 19 s on 16 vCPUs (AMD EPYC).", "r²SCAN+rVV10+SOC single point with band energies (10 atoms, 9 k-points, bands at 14 k-points, cell with vacuum): 14 s on 16 vCPUs (AMD EPYC).", "Together these used 75 vCPU-minutes."]}}